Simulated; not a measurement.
{"film": "amorphous In–Ga–Zn oxide (In:Ga:Zn = 2:3:1)", "defect": "one added H", "method": "Plane-wave PAW DFT in VASP 6.6.1, with the potentials In_d, Ga_d_GW, Zn, O and H, at 450 eV, in a periodic amorphous cell of about 72 metal atoms, made self-consistent at the one k-point (¼, ¼, ¼). Each run begins with a rough one in PBEsol, which in a charged cell gives a BRMIX warning, as it starts from neutral atoms. Every run is a single point at a structure that r²SCAN relaxed in our DFT code, in a cell that a learned potential had quenched. A defect's structure is a minimum from a search about one site. It needn't be the lowest there, nor its charge the stable one. The cell has one defect for about 100 O, and a uniform background cancels any charge. Its O are matched to the perfect film's by the least movement, which also names any vacant site, and a distance from the defect is from the nearest of that site and its H. r²SCAN and LAK are meta-GGAs, and HSE06 is a screened hybrid. A shift is a core electron's binding energy, as XPS sees it, less its element's mean in the perfect cell. An initial-state shift has no hole, and is that of the depth of r²SCAN's 1s level, for the metals too. A shift with the hole comes from the cost in total energy of taking an electron from one atom's O 1s, In 3d, Ga 2p or Zn 2p shell and out of the cell, while the valence electrons relax, without spin, and the atoms and the other core electrons are held. That cost less the 1s level's depth is set against its mean over eight O, or two atoms of that metal, drawn at random from the perfect cell, and the difference is added to the initial-state shift. A defect's cell is aligned with the perfect one on the levels of the half of the atoms that lie furthest from the defect. The atoms described are any hydroxyl's O, the nearest metal to any H on metal and, where electrons are trapped, the nearby metal or pair of metals whose spheres gain most s electrons in r²SCAN. Beside an H, those must also match the metals that hold the electrons in our DFT code. If that leaves no O or no metal, the most changed one is added, which is that within 4 Å whose 1s level the defect moves most, up or down. In, Ga and Zn count as bonded to O within 2.65, 2.35 and 2.5 Å, and to H within 2.45, 2.2 and 2.25, and H to O within 1.3.", "film's_making": "The film is modelled by 8 cubic, periodic and stoichiometric cells of 174 atoms, with no surface and no hydrogen of their own. A learned potential cooled each from a melt, at 10 K/ps from 1,900 to 700 K, at no pressure. r²SCAN relaxed the cells to zero pressure, though a cube keeps a shear stress of about 1 GPa, and aged them: it put a vacancy (neutral, and +2) or a proton at each O, or a hydride beside each metal atom, relaxed, undid that and relaxed again, and kept any form that was over 0.04 eV lower with no O–O or metal–metal bond. A wider search can still find lower ones. A sputtered or ALD film isn't made so, and its structure may differ.", "known_errors": "An initial-state shift can have the wrong sign beside a defect: in our first 450 or so defects, r²SCAN's hole added 0.4 to 1.0 eV at a hydroxyl, and took 0.3 to 1.0 eV from a metal with trapped electrons, 0.2 ± 0.1 from a hydride's metal and 0.1 ± 0.2 from an O beside a vacancy. Beside a charged defect that was alone, with no free carriers, the shifts would be roughly 0.2 eV higher for each positive charge and lower for each negative one, which can be 100% of them, and that isn't added. The few drawn atoms leave the zero of the shifts with a hole unsure by about 0.04 eV, or 8% of a shift of 0.5 eV. In five defects' cells, a cutoff of 600 eV or four k-points moved r²SCAN's shifts by at most 0.01 eV, or 2% of their mean size. Between gases, such shifts were within about 5% of those of PySCF with all electrons, though each metal had only two or three gases. No larger cell was tried, and no second code has repeated a film.", "lab_check": "Against hydroxyls' measured O 1s shifts in eight crystalline hydroxides and oxyhydroxides, r²SCAN's were 14% (0.16 eV) off on average, mostly too small, which passes our bar of 25%. LAK's and HSE06's were 12% off. In amorphous InGaZnO₄, ZnGa₂O₄ and ZnAl₂O₄, seven separations of O 1s from a metal's line, less the same in that metal's own oxide, were 92% (0.23 eV) off in r²SCAN, which misses that bar, though the sources themselves scatter by 0.1 to 0.3 eV. The shifts of metal–metal bonds in GaSe and InSe had the right sign and were 33% too small, but are too few for a test. No shift at a vacancy or a hydride was checked.", "series": "XPS shifts: added H atoms in amorphous In–Ga–Zn oxide (In:Ga:Zn = 2:3:1)", "cell": {"name": "cell 3, site 101", "atoms_with_no_defect": "In24 Ga36 Zn12 O102", "side_Å": 12.95, "film's_density_g/cm³": 5.81}, "charge": "−1", "hydrogen_is": "H on metal", "atoms_within_4_Å_of_the_defect_or_described_below,_by_their_numbers_in_this_cell,_xyz_in_Å": "H 174: 0.00 0.00 0.00; Ga 32: 0.84 -1.37 0.56; Zn 68: -0.58 0.66 -1.53; O 101: 0.91 -2.04 -1.26; O 134: -1.33 2.14 -0.49; O 90: 2.03 -0.38 1.56; O 105: -0.49 -1.74 1.90; Ga 56: -2.05 -1.53 0.84; O 108: -2.07 -1.44 -0.99; O 143: 1.06 1.42 -2.18; Ga 43: 1.42 1.12 2.46; In 13: 1.56 2.69 -0.64; O 87: -2.67 -0.07 1.79; Zn 66: -0.81 -2.44 -2.21; O 154: -0.30 1.53 3.02; O 76: 1.84 2.59 1.48; O 141: -1.77 0.24 -3.05; In 2: -3.00 1.71 0.77; O 80: 1.58 -3.19 0.97; In 4: -1.46 -0.15 3.53; Ga 52: 2.49 -2.00 -2.22; Ga 41: -3.32 -0.35 -2.15", "about_this_form": ["This form came from a search for H on metal, which usually isn't the lowest at this charge: in r²SCAN a hydroxyl beside a metal–metal bond is often lower."], "atoms": [{"line": "O 1s of atom 80", "is": "the most changed O within 4 Å", "neighbours_(and_how_many_O_each_metal_has)": "Ga at 1.84 Å (4 O), Ga at 1.86 Å (4 O), Ga at 2.00 Å (4 O)", "from_the_defect_Å": 3.69, "in_the_perfect_film": "Ga at 1.86 Å (4 O), Ga at 1.87 Å (4 O), Ga at 1.89 Å (4 O)", "moved_from_there_Å": 0.08, "initial-state_shift_in_r²SCAN_eV": 0.46, "of_which_the_change_from_the_perfect_film_eV": -0.28, "shift_with_the_hole_eV": {"r²SCAN": 0.55, "LAK": 0.56, "HSE06": 0.58}}, {"line": "Ga 2p of atom 32", "is": "the nearest metal to an H on metal", "neighbours": "O at 1.85, 1.92, 1.94 and 2.00 Å; H at 1.70 Å; nearest metal Ga at 2.90 Å", "from_the_defect_Å": 1.7, "in_the_perfect_film": "O at 1.82, 1.82, 1.85 and 1.89 Å; nearest metal Ga at 3.02 Å", "moved_from_there_Å": 0.17, "initial-state_shift_in_r²SCAN_eV": 0.06, "of_which_the_change_from_the_perfect_film_eV": 0.01, "shift_with_the_hole_eV": {"r²SCAN": -0.13, "LAK": -0.11, "HSE06": -0.11}}], "other_atoms_within_4_Å": {"columns": "the atom (and its neighbours), its distance from the defect in Å, its initial-state shift in r²SCAN, and the change in that from the perfect film, in eV", "rows": ["Zn 68 (3 O and 1 H, was 4 O) 1.77 -0.13 -0.03", "O 101 (Ga2Zn) 2.57 0.03 -0.15", "O 134 (In2Zn) 2.57 -0.43 -0.14", "O 90 (InGa2) 2.59 -0.18 -0.24", "O 105 (InGa2Zn, was InGa2) 2.62 0.13 0.13", "Ga 56 (4 O) 2.69 0.19 0.12", "O 108 (Ga2Zn, was Ga2Zn2) 2.71 0.01 -0.25", "O 143 (In2Zn) 2.80 -0.75 -0.18", "Ga 43 (4 O) 3.06 -0.20 0.00", "In 13 (5 O, was 4 O) 3.17 0.30 -0.06", "O 87 (In2Ga) 3.22 0.04 0.08", "Zn 66 (4 O, was 5 O) 3.39 0.24 0.19", "O 154 (InGa2) 3.40 0.21 -0.02", "O 76 (InGaZn) 3.51 -0.21 -0.05", "O 141 (Ga2Zn) 3.53 -0.09 0.09", "In 2 (6 O) 3.54 -0.35 0.02", "In 4 (6 O) 3.83 -0.17 0.07", "Ga 52 (4 O) 3.90 0.17 -0.06", "Ga 41 (5 O) 3.98 -0.44 0.05"]}, "initial-state_shifts_in_r²SCAN_of_the_cell's_102_O": {"mean_change_from_the_perfect_film_of_the_11_within_4_Å_eV": -0.09, "greatest_eV": {"here": 0.86, "at_the_same_sites_in_the_perfect_film": 0.82}, "number_over_+0.8_eV": {"here": 3, "at_the_same_sites_in_the_perfect_film": 3}}, "rough_addition_to_the_shifts_beside_the_defect_if_it_were_alone,_with_no_background_or_free_carriers,_as_a_point_charge_in_the_film's_calculated_static_permittivity_eV": -0.2, "mean_seconds_for_one_hole_on_16_vCPUs,_with_the_last_two_starting_from_r²SCAN's_orbitals": {"the start in PBEsol": 264, "r²SCAN": 424, "LAK": 520, "HSE06": 2675}, "run_times": ["r²SCAN ground state, with core levels and field gradients, in VASP, 2 runs (174 to 175 atoms): 784 to 798 s each on 16 vCPUs (AMD EPYC).", "single points with a core hole in r²SCAN, then LAK, then HSE06, in VASP, 2 runs (175 atoms): 3,754 to 4,013 s each on 16 vCPUs (AMD EPYC, Intel Xeon).", "LAK ground state, with core levels and field gradients, in VASP (175 atoms): 803 s on 16 vCPUs (AMD EPYC).", "HSE06 ground state, with core levels and field gradients, in VASP (175 atoms): 2,934 s on 16 vCPUs (Intel Xeon)."]}